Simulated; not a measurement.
{"formula": "BaIn2F8", "space_group": "C2/m", "property": "relaxed structure and formation energy", "method": {"name": "r²SCAN", "program": "dft", "known_error": "On oxides and halides in our tests, it missed measured formation enthalpies by 0.07 eV per atom and volumes by 1% on average. Its competing phases and elements may have used any of our builds. Put on one zero, their energies agreed within 0.13 meV per atom in nine of ten, but about one magnetic run in fifty ended in another state."}, "notes": ["A learned potential took the relaxation's first steps, and DFT finished it. No distortion of lower symmetry was looked for, except any that an order of spins or orbitals brings, so the crystal may be unstable against one.", "The hull is built from a list of measured and predicted phases of these elements, in the same method. Most of those were relaxed by a learned potential and then loosely by DFT, which in a few left the potential's cell as it was.", "A label such as F1 counts that element's sites, in the structure's order.", "The formation energy is relative to bcc Ba, tetragonal In and F₂ molecules.", "Our list of phases has no other structure of this formula, so none was compared.", "The gap of a halide in r²SCAN is typically 25 to 35% too narrow, by our tests."], "structure": {"cell": {"a": 6.734, "b": 10.263, "c": 4.159, "beta": 98.75}, "sites": [["Ba", "2a", 0, 0, 0], ["In", "4h", 0, 0.3256, 0.5], ["F", "4g", 0, 0.2648, 0], ["F", "4i", 0.3978, 0, 0.2272], ["F", "8j", 0.1882, 0.1415, 0.5608]], "relaxed_in": "r²SCAN", "before_relaxation": {"source": "a calculated one, made by putting other elements into a structure from the Materials Project or the Crystallography Open Database and relaxing it with the learned potential PET-OMat", "space_group": "C2/m", "cell": {"a": 6.864, "b": 10.391, "c": 4.232, "beta": 98.69}, "sites": [["Ba", "2a", 0, 0, 0], ["In", "4h", 0, 0.3254, 0.5], ["F", "4g", 0, 0.2644, 0], ["F", "4i", 0.397, 0, 0.2287], ["F", "8j", 0.1873, 0.1417, 0.5605]]}}, "values": {"formation_energy_eV_per_atom": -3.22, "energy_above_hull_meV_per_atom": 0, "cohesive_energy_eV_per_atom": 4.48, "band_gap_eV": 4.73, "gap_is_direct": true, "least_direct_gap_eV": 4.73, "density_g_per_cm3": 6.07, "volume_Å3_per_atom": 12.91, "magnetic_order": "none", "dimensions_of_bonding": 3, "is_polar": false, "nearest_neighbours_Å": {"In–F": 2.17, "Ba–F": 2.7}, "neighbours": {"Ba": "12 F at 2.70 to 2.87 Å [BaF₁₂ cuboctahedron]", "In": "8 F (4 at 2.17, 2 at 2.18 and 2 at 2.27 Å)", "F1": "2 In at 2.17 Å (147° apart) and 1 Ba at 2.72 Å", "F2": "2 In at 2.17 Å (111° apart) and 1 Ba at 2.70 Å", "F3": "2 In at 2.18 and 2.27 Å (113° apart) and 2 Ba at 2.79 and 2.87 Å"}, "shortest_distances_of_other_pairs_Å": {"In–In": 3.58, "Ba–In": 3.94}, "lowest_mixture_of_other_formulas": [{"formula": "Ba3In2F12", "space_group": "P4/mbm", "share_of_atoms": 0.515, "formation_energy_eV_per_atom": -3.603, "structure_is_from": "the Materials Project"}, {"formula": "InF3", "space_group": "R-3c", "share_of_atoms": 0.485, "formation_energy_eV_per_atom": -2.804, "structure_is_from": "the Materials Project"}], "energy_above_that_mixture_meV_per_atom": -5}, "notes_on_the_results": {"notes": ["Through its 12 F, Ba shares faces with 2 Ba and 4 In, edges with 4 In, and corners with 4 In. Through its 8 F, In shares faces with 2 Ba, edges with 2 Ba and 3 In, and corners with 2 Ba and 2 In.", "The relaxed crystal is itself among the listed phases, one from Alexandria.", "No moments survive from a start with parallel spins.", "The band gap is direct, at Γ. The valence bands are as high at a point near k = (0.27, 0, 0.2), to within 0.01 eV. Here k is in the reciprocal axes of the conventional cell."]}, "run_times": {"relaxation_and_ground_state": ["r²SCAN single point, 2 runs (11 atoms): 7 s (72 k-points, spin-polarised) and 9 s (288 k-points) on 4 vCPUs (AMD EPYC 9R45).", "r²SCAN relaxation (11 atoms, 72 k-points, 5 steps): 7 s on 4 vCPUs (AMD EPYC 9R45).", "r²SCAN single point with band energies, 2 runs (11 atoms, 72 k-points): 14 s (bands at 15 k-points) and 38 s (bands at 130 k-points) on 4 vCPUs.", "Together these used 5.0 vCPU-minutes."]}}